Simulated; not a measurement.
{"formula": "K2TeSe4", "space_group": "C2/m", "property": "band gap", "method": {"name": "HSE06, without phonons or spin–orbit coupling, but for the values that name the coupling", "program": "dft", "known_error": "In our tests on 150 semiconductors to which it gave 1 to 4 eV, HSE06 missed the measured gap by 0.3 eV on average, and was up to about 1 eV too narrow in ionic ones."}, "notes": ["HSE06's band edges were sought on its k-mesh, at points where the ground state's bands lie at or near their edges, and where its own levels pointed to a narrower gap. So a place that symmetry doesn't fix is usually taken from those bands, and is only rough.", "The change that spin–orbit coupling makes to the gap is from HSE06 made self-consistent with it.", "Coordinates of k are in the reciprocal axes of the conventional cell."], "structure": {"cell": {"a": 10.521, "b": 8.358, "c": 5.242, "beta": 115.99}, "sites": [["K", "4i", 0.3216, 0, 0.6664], ["Te", "2a", 0, 0, 0], ["Se", "8j", 0.0884, 0.2444, 0.74]], "relaxed_in": "r²SCAN+rVV10", "starting_structure": "a calculated one from the Open Quantum Materials Database"}, "values": {"band_gap_eV": 1.47, "gap_type": "indirect", "valence_top_at": "Γ", "conduction_bottom_at": "near k = (1, 0.36, −0.5)", "least_direct_gap_eV": 1.64, "least_direct_gap_at": "near k = (0.75, 0.42, −0.37)", "band_gap_with_spin_orbit_eV": 1.44, "least_direct_gap_with_spin_orbit_eV": 1.62}, "ground_state": {"method": "r²SCAN+rVV10", "program": "dft", "energy_above_hull_meV_per_atom": 0, "band_gap_eV": 0.96, "band_gap_with_spin_orbit_eV": 0.94, "magnetic_order": "none"}, "run_times": {"this_property": ["HSE06 single point with band energies, 2 runs (7 atoms): 21 s (24 k-points, bands at 2 k-points) and 41 s (75 k-points, bands at 7 k-points) on 16 vCPUs (Intel Xeon).", "HSE06+SOC single point with band energies (7 atoms, 24 k-points, bands at 2 k-points): 74 s on 16 vCPUs (Intel Xeon).", "Together these used 36 vCPU-minutes."]}}